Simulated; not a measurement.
{"formula": "Na2CeSc2Se6", "space_group": "C2/m", "property": "Bader charges", "method": {"name": "r²SCAN+rVV10, with Bader's analysis of the density", "program": "our DFT code", "known_error": "In our tests on over 100 crystals, our DFT code's and VASP's mean charges of an element differed by 0.01 e in the median, and by about 0.3 e at most, in perchlorates, where our DFT code's match a calculation with all the electrons."}, "notes": ["A Bader charge is not an oxidation state: in a salt it's usually smaller, and in an alloy it also counts how the atoms share the space.", "Our own script averages the atoms' charges, and gives any maximum of the density on a bond between two like atoms of a non-metal or metalloid to those atoms.", "The remaining notes are on the crystal's structure and ground state.", "r²SCAN leaves the 4f electron of trivalent Ce at the Fermi level, which can make an insulator a metal. A partly filled 4f shell has several states in r²SCAN, and a calculation can end in one that is up to 0.1 eV per atom above the lowest."], "caution": "The crystal's structure or ground state is in some doubt; see the notes after the results.", "values": {"mean_charges_e": {"Na": 0.86, "Ce": 1.84, "Sc": 1.81, "Se": -1.2}, "mean_basin_volumes_Å3": {"Na": 9.5, "Ce": 19.0, "Sc": 10.8, "Se": 36.8}}, "structure": {"cell": {"a": 6.859, "b": 11.978, "c": 7.225, "beta": 108.27}, "sites": [["Na", "4g", 0, 0.1638, 0], ["Ce", "2c", 0, 0, 0.5], ["Sc", "4h", 0, 0.333, 0.5], ["Se", "4i", 0.2732, 0, 0.276], ["Se", "8j", 0.2454, 0.1731, 0.7234]], "relaxed_in": "r²SCAN+rVV10", "starting_structure": "a calculated one from the Alexandria database"}, "ground_state": {"method": "r²SCAN+rVV10", "program": "our DFT code", "energy_above_hull_meV_per_atom": 55, "magnetic_order": "none"}, "notes_on_the_results": {"notes": ["The remaining notes are on the crystal's structure and ground state.", "At its size, the gap in r²SCAN+rVV10 is typically 20 to 40% too narrow, by our tests, and can be under half the real one.", "Its Ce comes out tetravalent, with no moment, which is doubtful in a compound without N, O, F or Cl: in our tests Ce was trivalent in all 30 such compounds that had a gap and a measured structure, though most of their formulas ask for that. So the real crystal, if it exists, may have moments on Ce, and then a narrower gap or none, whatever the method's usual error."]}, "run_times": {"this_property": ["Our DFT code, r²SCAN+rVV10 single point with Bader charges (11 atoms, 180 k-points): 31 s on 16 vCPUs (Intel Xeon)."]}}